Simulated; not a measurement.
{"formula": "Sc4CTe2S", "space_group": "P2/m", "property": "orbital make-up of the electronic states", "method": {"name": "r²SCAN, with Löwdin's projections of the states", "program": "our DFT code", "known_error": "In our tests on 61 crystals, our DFT code and VASP agreed within 0.05 eV on a centre and 1 point on a share nine times in ten, but another choice of orbitals often changes a share by 10 to 60% of itself, and typically moves a centre by 0.1 eV, or by 0.3 for an early metal's d and 0.7 for a metal's p."}, "notes": ["Our DFT code projects the states on free atoms' orbitals, made orthogonal by Löwdin's method, and our own script averages over energy, so counts and shares are approximate.", "A shell's centre is the mean energy of the middle 80% of its filled states, over all its element's atoms, and its marks are the means around their 10% and 90% points. Its count includes its share of the bonds, so a formally empty shell has one too.", "Energies are from the Fermi level, and states are counted down to −17 eV. A shell may have gaps between its marks, so its centre is a mean and needn't be a level. Weight in a distant band can pull a mark far out, and the centre too.", "Densities of states are of both spins, and are converged to about 5%, except beside narrow peaks and in dips. Those at the Fermi level are averaged over about 0.1 eV, so beside a steep edge they take in its tail.", "The rest of the states lies in shells that aren't named, such as most elements' outer s, or in no orbital, as between the atoms. Most metals' empty p shells aren't projected on, so their neighbours' counts and shares take in part of that weight.", "The d shell of Sc is wide enough to take in part of the neighbours' states, so its weight in the filled states and at the Fermi level can be too high.", "These states are calculated without spin–orbit coupling, which would split Te 5p."], "values": {"filled_shells": {"Sc 3d": {"electrons_per_atom": 1.9, "centre_eV": -2.88, "lower_mark_eV": null, "upper_mark_eV": -0.3}, "C 2p": {"electrons_per_atom": 3.5, "centre_eV": -2.58, "lower_mark_eV": -3.7, "upper_mark_eV": -2.0}, "Te 5s": {"electrons_per_atom": 1.7, "centre_eV": -12.02, "lower_mark_eV": -12.9, "upper_mark_eV": -10.4}, "Te 5p": {"electrons_per_atom": 4.7, "centre_eV": -3.61, "lower_mark_eV": -5.5, "upper_mark_eV": -1.6}, "S 3p": {"electrons_per_atom": 4.8, "centre_eV": -5.34, "lower_mark_eV": -6.2, "upper_mark_eV": -3.7}}, "states_at_the_fermi_level_per_eV_per_atom": 0.39, "mean_states_per_eV_per_atom_in_ranges_from_the_fermi_level": {"−1.5 to 0 eV": 0.25, "−0.3 to 0 eV": 0.44, "0 to 0.3 eV": 0.28, "0 to 1.5 eV": 0.59}, "shares_at_the_fermi_level_percent": {"Sc 3d": 85, "Te 5p": 6, "C 2p": 2, "S 3p": 1, "the rest": 6}, "states_at_the_fermi_level_per_eV_per_atom_of_its_element": {"Sc 3d": 0.67, "C 2p": 0.057, "Te 5s": 0.004, "Te 5p": 0.088, "S 3p": 0.035}}, "structure": {"cell": {"a": 6.545, "b": 3.722, "c": 6.889, "beta": 108.26}, "sites": [["Sc", "2m", 0.2358, 0, 0.8095], ["Sc", "2n", 0.203, 0.5, 0.188], ["C", "1a", 0, 0, 0], ["Te", "1f", 0, 0.5, 0.5], ["Te", "1g", 0.5, 0, 0.5], ["S", "1e", 0.5, 0.5, 0]], "relaxed_in": "r²SCAN", "starting_structure": "a calculated one from the Alexandria database"}, "ground_state": {"method": "r²SCAN", "program": "our DFT code", "energy_above_hull_meV_per_atom": 58, "magnetic_order": "none"}, "notes_on_the_results": {"notes": ["Part of Sc 3d lies far down, among the s bands, which pull its lower mark down to −8.1 eV, so that isn't given as a value.", "Within 1.5 eV of the Fermi level the density of states, per eV and atom and averaged over about 0.1 eV, is highest (1.00) at the upper end of that range. Within 1.5 eV of the Fermi level it is lowest (0.15) at −1.30 eV."]}, "run_times": {"this_property": ["Our DFT code, r²SCAN single point with density of states (8 atoms, 360 k-points, 1,980-point k-mesh for the density of states): 24 s on 16 vCPUs (AMD EPYC)."]}}